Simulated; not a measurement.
{"formula": "HfZrO4", "space_group": "Cmmm", "property": "band gap's change with temperature", "method": {"name": "the non-adiabatic theory of Allen, Heine and Cardona, with r²SCAN's electrons and harmonic phonons from displaced atoms in a supercell, and a learned potential's thermal expansion", "program": "VASP 6.6.1, with our DFT code for the Born charges, the electronic permittivity and the expansion's effect on the gap; UPET 0.3.1 for the learned potentials; phonopy 4.13.0 to test the phonons; and our own scripts for the force constants, the longest polar waves, Fröhlich's estimate and the expansion", "known_error": "In our tests on tetrahedral group IV, III–V and II–VI semiconductors, 12 slopes near 300 K were typically 12% off measurement, mostly too gentle, and 15 zero-point shifts 40% off (most against the values in Miglio et al., arXiv:2011.12765), mostly too large in size, but other crystals may err far more: in LiH the method missed nearly all of the gap's measured fall from 0 to 300 K."}, "notes": ["Each shift, and each change of the cell, is from the static crystal, whose atoms are at rest. A band edge's shift is positive upward in energy. The edges' wave vectors are the ground state's, and a real or warm crystal may order its valleys otherwise. Excitons, spin–orbit coupling and the phonons' anharmonicity are left out.", "The thermal expansion is by the quasi-harmonic approximation to first order, in the learned potential PET-OMAD, on a structure that the potential relaxed and DFT didn't. Its strains are put on the cell that is given, and DFT gives their effect on the gap.", "Such potentials' expansions are typically 10 to 20% off measurement, and sometimes far more, and they often err on which axis expands more.", "The phonons were calculated in one supercell, of 96 atoms and with one wave vector for its electrons, and interpolated to a mesh of 20×20×28, with a correction for longer polar waves.", "A broadening of the levels by 20 meV leaves the polar phonons' part of the slope unsure by about 20%, and usually too steep.", "With Hf, spin–orbit coupling can change an edge and its shift.", "Fröhlich's binding, αħω, is what the field of the polar phonons alone would give a carrier at its band edge, and is only for comparison. Its mass is the square of the mean of √m over directions and over the edge's bands, a polar phonon's energy from the edge.", "The gap at 300 K is the ground state's gap without spin–orbit coupling plus the shift, so it has that gap's error.", "The remaining notes are on the crystal's structure and ground state.", "The gap in r²SCAN is typically 20 to 30% too narrow, by our tests."], "caution": "Some of these results are doubtful; see the notes after them.", "structure": {"cell": {"a": 6.856, "b": 6.871, "c": 3.239}, "sites": [["Hf", "2a", 0, 0, 0], ["Zr", "2c", 0.5, 0, 0.5], ["O", "4g", 0.3043, 0, 0], ["O", "4j", 0, 0.1935, 0.5]], "relaxed_in": "r²SCAN", "starting_structure": "a calculated one from the Materials Project"}, "values": {"slope_at_300_K_meV_per_K": -0.51, "zero_point_shift_meV": -537, "shift_at_300_K_meV": -608, "change_from_0_to_300_K_meV": -71, "band_gap_at_300_K_in_r²SCAN_eV": 3.59, "by_vibrations_at_a_fixed_lattice": {"slope_at_300_K_meV_per_K": -0.48, "zero_point_shift_meV": -519, "shift_at_300_K_meV": -588}, "by_thermal_expansion": {"slope_at_300_K_meV_per_K": -0.03, "zero_point_shift_meV": -18, "shift_at_300_K_meV": -20}, "valence_edge_at_a_fixed_lattice": {"at": "Γ", "slope_at_300_K_meV_per_K": 0.26, "zero_point_shift_meV": 256, "shift_at_300_K_meV": 297}, "conduction_edge_at_a_fixed_lattice": {"at": "Γ", "slope_at_300_K_meV_per_K": -0.22, "zero_point_shift_meV": -263, "shift_at_300_K_meV": -291}, "frohlich_coupling": {"hole": 3.3, "electron": 2.6}, "frohlich_binding_meV": {"hole": 278, "electron": 218}, "frohlich_mass_m_e": {"hole": 2.0, "electron": 1.2}, "mean_electronic_permittivity": 4.5, "mean_static_permittivity": 28.0, "mean_polar_phonon_meV": 83, "mean_phonon_meV": 44, "rms_displacement_along_one_axis_pm": {"O": {"0 K": 5.5, "300 K": 7.6}, "Zr": {"0 K": 3.3, "300 K": 6.4}, "Hf": {"0 K": 2.8, "300 K": 6.1}}, "volume_change_in_a_learned_potential_percent": {"0 K": 0.51, "300 K": 0.59}, "axes_change_at_300_K_in_a_learned_potential_percent": {"a": 0.19, "b": 0.21, "c": 0.18}}, "measured": ["Measured on Hf0.5Zr0.5O2 (ferroelectric orthorhombic, Pca21): static permittivity 40 (film, 10 nm, C-V measurement).", "Measured on Hf0.5Zr0.5O2 (alloy, mixed orthorhombic/tetragonal): static permittivity 36 (298 K, 10 nm ALD film, oxygen-rich (10 s ozone dose), 1 kHz, zero bias, small-signal capacitance).", "Measured on Hf0.5Zr0.5O2 (alloy, Pca21): static permittivity 33.66 (at 100 kHz, 12 nm ALD ferroelectric film between TiN electrodes, annealed at 500 °C, from butterfly-shaped voltage sweep, capacitance-voltage)."], "ground_state": {"method": "r²SCAN", "program": "our DFT code", "energy_above_hull_meV_per_atom": 52, "band_gap_eV": 4.2, "band_gap_with_spin_orbit_eV": 4.2, "magnetic_order": "none"}, "notes_on_the_results": {"notes": ["A second learned potential, PET-MAD, gives its own expansion, likewise of a structure that it relaxed, which moves the gap by −19 meV at 0 K and −24 meV at 300 K, with a slope of −0.036 meV/K.", "Halving that mesh moves the shifts at 0 and 300 K by 1 and 3 meV, and the slope by 0.01 meV/K.", "Another valley lies close to the conduction edge, and may shift differently.", "In VASP's runs for the vibrations, the gap between the wave vectors of the ground state's edges is 4.17 eV before any shift.", "The remaining notes are on the crystal's structure and ground state.", "Another structure of this formula, one from the Materials Project in space group I4_1md, lies 15 meV per atom below the crystal."]}, "run_times": {"this_property": ["Our DFT code, r²SCAN single point, 8 runs (6 atoms): from 5 s to 14 s (both of those: 512 k-points) on 4 vCPUs, summing to 58 s.", "Our DFT code, r²SCAN DFPT permittivity and Born charges with their ground state (6 atoms, 128 k-points, 128-point k-mesh for the field's response in a reduced basis): 54 s on 4 vCPUs (AMD EPYC).", "The learned potential PET-OMAD, relaxation, and quasi-harmonic phonons in supercells (6-atom unit cell): 1.8 min on 4 vCPUs (AMD EPYC).", "Our DFT code, r²SCAN single point with band energies, 10 runs (6 atoms, 128 k-points): from 3 s (bands at 10 k-points) to 9 s (bands at 59 k-points) on 4 vCPUs, summing to 46 s.", "The learned potential PET-MAD, relaxation, and quasi-harmonic phonons in supercells (6-atom unit cell): 2.0 min on 4 vCPUs (AMD EPYC)."]}}